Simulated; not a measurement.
{"formula": "Zr2VZn", "space_group": "P4/mmm", "property": "altermagnetism and spin splitting", "method": {"name": "r²SCAN", "program": "dft", "known_error": "Its classing of a given order agreed with a second analysis for all 137 antiferromagnets in our tests, so it is as sure as the calculated order and structure."}, "notes": ["In the calculated order, spins are opposed in all of the V–V pairs at 3.36 Å and in none at 4.76 Å. The real crystal's pattern can be another.", "The remaining notes are on the crystal's structure and ground state.", "r²SCAN can give a metal moments that are too large, or that the real one lacks, and can choose the wrong order."], "values": {"is_altermagnet": false, "largest_spin_moment_within_a_sphere_μB": 2.39}, "structure": {"cell": {"a": 3.363, "c": 6.706}, "sites": [["Zr", "2g", 0, 0, 0.253], ["V", "1c", 0.5, 0.5, 0], ["Zn", "1d", 0.5, 0.5, 0.5]], "relaxed_in": "r²SCAN", "starting_structure": "a calculated one from the Alexandria database"}, "ground_state": {"method": "r²SCAN", "program": "dft", "energy_above_hull_meV_per_atom": 0, "magnetic_order": "antiferromagnetic"}, "notes_on_the_results": {"notes": ["It isn't an altermagnet, since a translation takes one spin's atoms to the other's, which makes the two spins' bands the same at every k-point. None of the orders that were searched is one."]}}